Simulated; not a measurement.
{"formula": "Tl2BeF4", "space_group": "Pnma", "property": "phonon spectrum", "method": {"name": "harmonic phonons by finite displacements in r²SCAN", "program": "The DFT code for the forces and phonopy 4.13 for the interpolation, with our own scripts for the force constants and sums", "known_error": "In our tests of r²SCAN on insulators without moments, the highest optical frequency at Γ, without any longitudinal shift, was typically 1.3% from the measured one (91 crystals) and the entropy at 298 K 1.2% (62), with nine in ten within about 6 and 4%, but one soft polar mode was 30% too low."}, "notes": ["The force constants are from frozen waves at 8 distinct wavevectors, on a superlattice that is at least 11 Å across.", "The LO–TO splitting is from Born charges and ε∞ found by perturbation theory with r²SCAN.", "The optical frequencies at Γ are without the shift of the longitudinal modes.", "The sums over the modes are given whether or not the crystal survives to each temperature, and leave out anharmonicity and thermal expansion.", "An instability between the calculated wavevectors could be missed, as could a weak one to a uniform strain.", "The Debye temperature is that of a Debye spectrum with the same mean frequency, and can lie far from the usual one, which rests on the sound waves.", "The dispersion's lines are in the reciprocal axes of the conventional cell, and run from Γ up to the wave that doubles the primitive cell. A point with * is interpolated, which is least sure for the lowest branches, and can make a real mode imaginary. At ζ = 0 the longitudinal modes have their shift for that direction.", "Wavevectors q are in the reciprocal axes of the conventional cell.", "The vibrations are calculated without spin–orbit coupling, which can shift them with such heavy atoms.", "The remaining notes are on the crystal's structure and ground state.", "Without spin–orbit coupling, the gap in r²SCAN of a halide of Tl or Pb is typically about 10% too narrow.", "With spin–orbit coupling a gap in r²SCAN is usually too narrow, so it needn't be nearer the real one than the gap without."], "structure": {"cell": {"a": 7.705, "b": 5.772, "c": 10.292}, "sites": [["Tl", "4c", 0.0154, 0.25, 0.1895], ["Tl", "4c", 0.3345, 0.25, 0.9085], ["Be", "4c", 0.2576, 0.25, 0.5794], ["F", "4c", 0.2009, 0.25, 0.4335], ["F", "4c", 0.4571, 0.25, 0.5927], ["F", "8d", 0.1789, 0.0295, 0.6429]], "relaxed_in": "r²SCAN", "starting_structure": "a measured one from the Crystallography Open Database"}, "values": {"has_imaginary_modes": false, "highest_frequency_cm-1": 864, "optical_frequencies_at_gamma_cm-1": [23, 25, 28, 28, 29, 31, 32, 34, 37, 40, 41, 42, 42, 45, 46, 47, 48, 55, 55, 59, 59, 60, 62, 63, 69, 70, 71, 73, 73, 76, 77, 77, 81, 82, 83, 84, 88, 93, 94, 97, 101, 102, 110, 128, 146, 226, 228, 230, 232, 234, 238, 238, 259, 350, 354, 354, 358, 358, 358, 361, 362, 364, 365, 369, 378, 542, 543, 543, 545, 767, 768, 768, 786, 788, 792, 793, 808, 813, 814, 817, 835], "highest_longitudinal_frequency_at_gamma_cm-1": 864, "frequencies_at_zone_boundary_cm-1": {"q = (0, 0, 1/2)": [17, 17, 18, 18, 27, 27, 31, 31, 32, 32, 37, 37, 39, 39, 43, 43, 45, 45, 51, 51, 53, 53, 60, 60, 61, 61, 68, 68, 70, 70, 71, 71, 78, 78, 80, 80, 83, 83, 93, 93, 98, 98, 100, 100, 110, 110, 162, 162, 230, 230, 231, 231, 232, 232, 251, 251, 349, 349, 357, 357, 358, 358, 364, 364, 364, 364, 375, 375, 542, 542, 544, 544, 766, 766, 787, 787, 793, 793, 811, 811, 819, 819, 827, 827], "q = (1/2, 0, 1/2)": [20, 20, 23, 23, 26, 26, 28, 28, 34, 34, 41, 41, 42, 42, 43, 43, 46, 46, 47, 47, 58, 58, 60, 60, 61, 61, 63, 63, 73, 73, 74, 74, 81, 81, 82, 82, 93, 93, 93, 93, 94, 94, 97, 97, 143, 143, 144, 144, 227, 227, 234, 234, 241, 241, 248, 248, 349, 349, 356, 356, 360, 360, 361, 361, 362, 362, 363, 363, 544, 544, 546, 546, 773, 773, 777, 777, 789, 789, 790, 790, 839, 839, 844, 844], "q = (0, 1/2, 1/2)": [22, 22, 25, 25, 28, 28, 28, 28, 33, 33, 37, 37, 39, 39, 40, 40, 43, 43, 53, 53, 58, 58, 61, 61, 61, 61, 63, 63, 76, 76, 76, 76, 80, 80, 82, 82, 89, 89, 93, 93, 108, 108, 112, 112, 118, 118, 144, 144, 234, 234, 236, 236, 253, 253, 254, 254, 349, 349, 357, 357, 362, 362, 366, 366, 374, 374, 380, 380, 542, 542, 543, 543, 764, 764, 768, 768, 796, 796, 813, 813, 814, 814, 832, 832], "q = (1/2, 1/2, 0)": [22, 22, 22, 22, 31, 31, 31, 31, 38, 38, 38, 38, 42, 42, 42, 42, 54, 54, 54, 54, 64, 64, 64, 64, 66, 66, 66, 66, 79, 79, 79, 79, 84, 84, 84, 84, 97, 97, 97, 97, 107, 107, 107, 107, 136, 136, 136, 136, 232, 232, 232, 232, 256, 256, 256, 256, 350, 350, 350, 350, 357, 357, 357, 357, 375, 375, 375, 375, 544, 544, 544, 544, 767, 767, 767, 767, 802, 802, 802, 802, 831, 831, 831, 831], "q = (0, 1/2, 0)": [23, 23, 25, 25, 26, 26, 29, 29, 34, 34, 37, 37, 38, 38, 42, 42, 50, 50, 52, 52, 55, 55, 59, 59, 64, 64, 65, 65, 72, 72, 77, 77, 79, 79, 83, 83, 84, 84, 104, 104, 105, 105, 108, 108, 121, 121, 142, 142, 235, 235, 235, 235, 253, 253, 254, 254, 353, 353, 354, 354, 361, 361, 365, 365, 372, 372, 383, 383, 542, 542, 542, 542, 763, 763, 770, 770, 795, 795, 810, 810, 816, 816, 831, 831], "q = (1/2, 0, 0)": [23, 23, 24, 24, 27, 27, 28, 28, 33, 33, 39, 39, 44, 44, 45, 45, 46, 46, 48, 48, 53, 53, 54, 54, 64, 64, 70, 70, 72, 72, 75, 75, 79, 79, 80, 80, 89, 89, 94, 94, 98, 98, 106, 106, 124, 124, 159, 159, 226, 226, 235, 235, 236, 236, 250, 250, 348, 348, 354, 354, 360, 360, 361, 361, 363, 363, 364, 364, 544, 544, 546, 546, 767, 767, 782, 782, 789, 789, 791, 791, 830, 830, 853, 853], "q = (1/2, 1/2, 1/2)": [24, 24, 24, 24, 30, 30, 30, 30, 36, 36, 36, 36, 44, 44, 44, 44, 53, 53, 53, 53, 60, 60, 60, 60, 64, 64, 64, 64, 80, 80, 80, 80, 89, 89, 89, 89, 92, 92, 92, 92, 108, 108, 108, 108, 138, 138, 138, 138, 232, 232, 232, 232, 254, 254, 254, 254, 352, 352, 352, 352, 357, 357, 357, 357, 373, 373, 373, 373, 544, 544, 544, 544, 766, 766, 766, 766, 803, 803, 803, 803, 832, 832, 832, 832]}, "dispersion_cm-1": {"(ζ, 0, 0)": {"ζ = 0": [0, 0, 0, 23, 25, 28, 28, 29, 31, 33, 34, 37, 40, 41, 42, 42, 45, 46, 47, 48, 55, 55, 59, 59, 60, 62, 63, 69, 70, 71, 73, 73, 76, 77, 81, 82, 83, 84, 88, 91, 95, 97, 101, 102, 110, 128, 144, 183, 226, 228, 230, 232, 234, 238, 238, 259, 350, 354, 355, 358, 358, 359, 361, 362, 365, 369, 370, 378, 542, 543, 543, 545, 767, 768, 768, 786, 788, 792, 793, 811, 814, 817, 835, 864], "ζ = 1/4*": [13, 14, 25, 26, 27, 28, 28, 29, 30, 32, 37, 38, 38, 40, 43, 44, 46, 46, 47, 48, 52, 54, 55, 61, 63, 65, 67, 71, 71, 72, 73, 75, 75, 78, 78, 85, 85, 88, 89, 90, 97, 100, 101, 105, 114, 135, 138, 176, 227, 228, 233, 234, 235, 237, 240, 257, 350, 351, 356, 358, 359, 359, 360, 362, 362, 364, 370, 371, 543, 544, 544, 546, 767, 768, 771, 787, 789, 791, 792, 799, 822, 826, 841, 862], "ζ = 1/2": [23, 23, 24, 24, 27, 27, 28, 28, 33, 33, 39, 39, 44, 44, 45, 45, 46, 46, 48, 48, 53, 53, 54, 54, 64, 64, 70, 70, 72, 72, 75, 75, 79, 79, 80, 80, 89, 89, 94, 94, 98, 98, 106, 106, 124, 124, 159, 159, 226, 226, 235, 235, 236, 236, 250, 250, 348, 348, 354, 354, 360, 360, 361, 361, 363, 363, 364, 364, 544, 544, 546, 546, 767, 767, 782, 782, 789, 789, 791, 791, 830, 830, 853, 853]}, "(0, ζ, 0)": {"ζ = 0": [0, 0, 0, 23, 25, 28, 28, 29, 31, 32, 34, 37, 40, 41, 42, 42, 45, 46, 47, 49, 55, 59, 59, 59, 60, 62, 63, 69, 70, 71, 73, 76, 77, 77, 81, 82, 83, 83, 88, 93, 95, 97, 101, 102, 110, 128, 146, 173, 226, 228, 230, 232, 234, 238, 238, 259, 350, 354, 355, 358, 358, 358, 361, 364, 365, 366, 369, 378, 542, 543, 543, 545, 767, 768, 768, 786, 792, 793, 808, 813, 814, 817, 835, 848], "ζ = 1/4*": [17, 18, 19, 23, 25, 27, 27, 30, 32, 32, 32, 38, 38, 39, 42, 44, 45, 45, 46, 49, 53, 56, 58, 59, 61, 64, 67, 68, 69, 75, 75, 79, 80, 80, 82, 83, 86, 89, 95, 98, 104, 104, 107, 107, 110, 120, 129, 164, 228, 234, 236, 237, 242, 245, 247, 253, 351, 353, 354, 356, 358, 362, 363, 367, 368, 372, 374, 377, 542, 542, 543, 544, 765, 765, 766, 785, 794, 795, 808, 813, 813, 815, 827, 844], "ζ = 1/2": [23, 23, 25, 25, 26, 26, 29, 29, 34, 34, 37, 37, 38, 38, 42, 42, 50, 50, 52, 52, 55, 55, 59, 59, 64, 64, 65, 65, 72, 72, 77, 77, 79, 79, 83, 83, 84, 84, 104, 104, 105, 105, 108, 108, 121, 121, 142, 142, 235, 235, 235, 235, 253, 253, 254, 254, 353, 353, 354, 354, 361, 361, 365, 365, 372, 372, 383, 383, 542, 542, 542, 542, 763, 763, 770, 770, 795, 795, 810, 810, 816, 816, 831, 831]}, "(0, 0, ζ)": {"ζ = 0": [0, 0, 0, 23, 26, 28, 28, 29, 31, 32, 34, 37, 40, 41, 42, 42, 46, 47, 48, 51, 55, 55, 59, 59, 60, 62, 63, 69, 71, 72, 73, 76, 77, 77, 80, 82, 83, 84, 88, 93, 95, 97, 101, 102, 104, 128, 146, 172, 226, 228, 230, 232, 234, 238, 238, 259, 350, 354, 356, 358, 358, 358, 362, 363, 364, 365, 369, 378, 542, 543, 543, 545, 767, 768, 786, 788, 792, 793, 808, 813, 814, 817, 826, 835], "ζ = 1/4*": [9, 10, 16, 24, 25, 27, 28, 30, 32, 32, 33, 37, 40, 41, 41, 42, 47, 48, 48, 51, 52, 56, 59, 59, 60, 63, 64, 68, 70, 72, 72, 73, 78, 79, 79, 81, 82, 84, 90, 93, 95, 98, 102, 102, 104, 121, 152, 169, 227, 229, 231, 232, 234, 236, 243, 257, 349, 352, 358, 358, 358, 358, 362, 363, 364, 365, 372, 377, 542, 543, 543, 545, 766, 767, 786, 788, 792, 793, 809, 813, 815, 820, 825, 833], "ζ = 1/2": [17, 17, 18, 18, 27, 27, 31, 31, 32, 32, 37, 37, 39, 39, 43, 43, 45, 45, 51, 51, 53, 53, 60, 60, 61, 61, 68, 68, 70, 70, 71, 71, 78, 78, 80, 80, 83, 83, 93, 93, 98, 98, 100, 100, 110, 110, 162, 162, 230, 230, 231, 231, 232, 232, 251, 251, 349, 349, 357, 357, 358, 358, 364, 364, 364, 364, 375, 375, 542, 542, 544, 544, 766, 766, 787, 787, 793, 793, 811, 811, 819, 819, 827, 827]}}, "density_of_states": {"bin_width_cm-1": 50, "percent_of_modes": [22, 27, 8, 1, 7, 2, 1, 13, 0, 0, 5, 0, 0, 0, 0, 8, 6, 0]}, "mean_frequency_cm-1": 252, "mean_frequency_by_element_cm-1": {"Tl": 45, "Be": 702, "F": 243}, "debye_temperature_of_the_mean_frequency_K": 484, "widest_gap_cm-1": 217, "branch_groups": [{"branches": 48, "range_cm-1": [0, 183], "kinetic_energy_percent": {"Tl": 50, "F": 48}}, {"branches": 8, "range_cm-1": [226, 259], "kinetic_energy_percent": {"F": 100}}, {"branches": 12, "range_cm-1": [348, 383], "kinetic_energy_percent": {"F": 93}}, {"branches": 4, "range_cm-1": [541, 546], "kinetic_energy_percent": {"F": 100}}, {"branches": 12, "range_cm-1": [763, 864], "kinetic_energy_percent": {"Be": 83, "F": 16}}], "zero_point_energy_meV_per_atom": 46.9, "vibrational_free_energy_meV_per_atom": {"50 K": 45, "100 K": 38, "200 K": 13, "298 K": -22, "600 K": -166, "1000 K": -414}, "vibrational_entropy_J_per_K_mol_atoms": {"50 K": 9.3, "100 K": 18.1, "200 K": 29.6, "298 K": 37.5, "600 K": 53.1, "1000 K": 65.4}, "isochoric_heat_capacity_J_per_K_mol_atoms": {"50 K": 10.6, "100 K": 14.6, "200 K": 18.6, "298 K": 20.9, "600 K": 23.6, "1000 K": 24.4}, "isochoric_specific_heat_at_298_K_J_per_g_K": 0.296, "mean_on_site_force_constant_N_per_m": {"Tl": 32, "Be": 289, "F": 106}, "rms_displacement_along_one_axis_at_298_K_Å": {"Tl": 0.18, "Be": 0.145, "F": 0.208}, "rms_displacement_along_one_axis_at_0_K_Å": {"Tl": 0.047, "Be": 0.067, "F": 0.084}, "rms_displacement_by_axis_at_298_K_Å": {"Tl": {"a": 0.175, "b": 0.178, "c": 0.185}, "Be": {"a": 0.145, "b": 0.14, "c": 0.15}, "F": {"a": 0.2, "b": 0.205, "c": 0.22}}}, "ground_state": {"method": "r²SCAN", "program": "dft", "energy_above_hull_meV_per_atom": 0, "magnetic_order": "none"}, "notes_on_the_results": {"notes": ["The zone's boundary is listed only where a wave doubles the cell. The softest mode there has 87% of its kinetic energy on Tl and 12% on F, and moves the atoms mostly along b. Tl moves furthest."]}, "run_times": {"this_property": ["r²SCAN single point (28 atoms, 32 k-points): 29 s on 4 vCPUs (AMD EPYC).", "r²SCAN single point, 109 runs: from 8 s (28 atoms, 32 k-points) to 32 s (56 atoms, 16 k-points) on 16 vCPUs (AMD EPYC), summing to 35 min.", "r²SCAN DFPT permittivity and Born charges with their ground state (28 atoms, 24 k-points, further k-points of its own for the field's response): 19 s on 16 vCPUs (AMD EPYC).", "phonopy, phonon spectrum and thermal properties from given force constants (28 atoms): 9 s on 4 vCPUs (Intel Xeon).", "phonopy, phonon density of states from given force constants (28 atoms): 2 s on 4 vCPUs (Intel Xeon).", "phonopy, phonon dispersion from given force constants (28 atoms): 2 s on 4 vCPUs (Intel Xeon).", "Together these used 9.4 vCPU-hours."]}}